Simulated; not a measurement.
{"formula": "Zr2CrIr2CuAl2", "space_group": "P-4m2", "property": "Bader charges", "method": {"name": "r²SCAN, with Bader's analysis of the density", "program": "our DFT code", "known_error": "In our tests on over 100 crystals, our DFT code's and VASP's mean charges of an element differed by 0.01 e in the median, and by about 0.3 e at most, in perchlorates, where our DFT code's match a calculation with all the electrons."}, "notes": ["Sites are numbered by element in the order of the structure's list, and are given only where an element's atoms differ by 0.05 e or more.", "A Bader charge is not an oxidation state: in a salt it's usually smaller, and in an alloy it also counts how the atoms share the space.", "Our own script averages the atoms' charges, and gives any maximum of the density on a bond between two like atoms of a non-metal or metalloid to those atoms.", "Electrons between the atoms, as in an electride, count as an atom's unless the density has a maximum there.", "The values leave out spin–orbit coupling.", "The remaining notes are on the crystal's structure and ground state.", "r²SCAN puts the magnetic metals Cr, Fe and Co too low in energy beside many of their compounds, so one that has been made can seem unstable, most of all where that element is among its competing phases.", "r²SCAN can give a metal moments that are too large, or that the real one lacks, and can choose the wrong order."], "structure": {"cell": {"a": 4.38, "c": 6.564}, "sites": [["Zr", "2g", 0, 0.5, 0.2555], ["Cr", "1a", 0, 0, 0], ["Ir", "1b", 0.5, 0.5, 0], ["Ir", "1d", 0, 0, 0.5], ["Cu", "1c", 0.5, 0.5, 0.5], ["Al", "2g", 0, 0.5, 0.7421]], "relaxed_in": "r²SCAN", "starting_structure": "a calculated one from the Open Quantum Materials Database"}, "values": {"mean_charges_e": {"Zr": 1.57, "Cr": 0.25, "Ir": -2.9, "Cu": -0.53, "Al": 1.46}, "charges_of_unlike_sites_e": {"Ir1": -2.93, "Ir2": -2.86}, "mean_basin_volumes_Å3": {"Zr": 12.7, "Cr": 13.7, "Ir": 27.8, "Cu": 14.6, "Al": 8.4}}, "ground_state": {"method": "r²SCAN", "program": "our DFT code", "energy_above_hull_meV_per_atom": 72, "magnetic_order": "ferromagnetic"}, "run_times": {"this_property": ["Our DFT code, r²SCAN single point with Bader charges (8 atoms, 640 k-points, spin-polarised): 1.7 min on 4 vCPUs (Intel Xeon)."]}}